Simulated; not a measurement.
{"formula": "La13Ga2", "space_group": "P-1", "property": "electric field gradients and quadrupole couplings", "method": {"name": "r²SCAN", "program": "dft", "known_error": "In our tests on 74 crystals, none a known magnet or with a U, 83 quadrupole couplings lay typically 10% from the measured ones, but small ones can be far off, and in four salts with nearly degenerate d orbitals Fe's Mössbauer splittings were mostly 1.6 to 3 times too large."}, "notes": ["The gradients are for atoms at rest. Vzz is the tensor's principal value of largest size. A coupling is the size of eQVzz/h, for the isotope's tabulated quadrupole moment Q (Stone, IAEA, INDC(NDS)-0833, 2021). A site's number counts its element's sites in the structure's order."], "caution": "Some of these results are doubtful; see the notes after them.", "values": {"sites": {"La1": {"Vzz_1e21_V_per_m2": -4.3, "asymmetry": 0.68, "isotope": "139La", "quadrupole_coupling_size_MHz": 21.4, "highest_NQR_line_MHz": 4.37}, "La2": {"Vzz_1e21_V_per_m2": 12.1, "asymmetry": 0.86, "isotope": "139La", "quadrupole_coupling_size_MHz": 60.3, "highest_NQR_line_MHz": 11.9}, "La3": {"Vzz_1e21_V_per_m2": 6.02, "asymmetry": 0.9, "isotope": "139La", "quadrupole_coupling_size_MHz": 30.0, "highest_NQR_line_MHz": 5.87}, "La4": {"Vzz_1e21_V_per_m2": 3.41, "asymmetry": 0.62, "isotope": "139La", "quadrupole_coupling_size_MHz": 17.0, "highest_NQR_line_MHz": 3.49}, "La5": {"Vzz_1e21_V_per_m2": 13.5, "asymmetry": 0.57, "isotope": "139La", "quadrupole_coupling_size_MHz": 67.0, "highest_NQR_line_MHz": 13.9}, "La6": {"Vzz_1e21_V_per_m2": 11.7, "asymmetry": 0.98, "isotope": "139La", "quadrupole_coupling_size_MHz": 58.5, "highest_NQR_line_MHz": 11.2}, "La7": {"Vzz_1e21_V_per_m2": -6.86, "asymmetry": 0.7, "isotope": "139La", "quadrupole_coupling_size_MHz": 34.2, "highest_NQR_line_MHz": 6.95}, "Ga": {"Vzz_1e21_V_per_m2": -0.26, "asymmetry": 0.82, "Vzz_axis": "at 29° to its shortest bond (to La)", "isotope": "69Ga", "quadrupole_coupling_size_MHz": 1.06, "highest_NQR_line_MHz": 0.588}}}, "structure": {"cell": {"a": 6.657, "b": 8.845, "c": 9.843, "alpha": 67.85, "beta": 77.18, "gamma": 81.08}, "sites": [["La", "1a", 0, 0, 0], ["La", "2i", 0.0527, 0.4312, 0.7087], ["La", "2i", 0.2134, 0.1689, 0.2432], ["La", "2i", 0.2516, 0.5979, 0.948], ["La", "2i", 0.2656, 0.973, 0.6395], ["La", "2i", 0.4551, 0.357, 0.4368], ["La", "2i", 0.4651, 0.7885, 0.1602], ["Ga", "2i", 0.1086, 0.7784, 0.4481]], "relaxed_in": "r²SCAN", "starting_structure": "a calculated one from the Alexandria database"}, "ground_state": {"method": "r²SCAN", "program": "dft", "energy_above_hull_meV_per_atom": 44, "magnetic_order": "ferrimagnetic", "kind_of_order_is_decided_in_this_method": false}, "notes_on_the_results": {"notes": ["The run for the nuclei lost most of the crystal's weak moments, so its values aren't those of the magnetic state.", "At Ga, a coarser mesh of k-points changes the gradient by 9%.", "At La1, La2, La3, La4, La5, La6 and La7, a coarser mesh of k-points may change the gradient by up to a quarter, or by 0.04 × 10²¹ V/m² where it is small.", "Where the asymmetry is near 1, Vzz's sign and axis say little.", "The remaining notes are on the crystal's structure and ground state.", "The magnetic order is undecided, since a rougher run with opposed spins, which are slight within the atomic spheres, ended near or below parallel spins and wasn't followed up. DFT often gives a metal weak moments that the real one lacks, so this one's may not be real."]}, "run_times": {"this_property": ["r²SCAN single point with electric field gradients, 2 runs (15 atoms, spin-polarised): 6.6 min (180 k-points) and 14 min (420 k-points) on 16 vCPUs (AMD EPYC).", "r²SCAN single point, 2 runs (15 atoms, 180 k-points, spin-polarised): 8.2 to 11 min each on 16 vCPUs (AMD EPYC).", "Together these used 11 vCPU-hours."]}}